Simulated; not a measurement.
{"formula": "Al2S3", "space_group": "I4_1/amd", "property": "point defect", "of": {"defect": "S vacancy", "site": ["S", "16h", 0, 0.0072, 0.7496]}, "method": {"name": "HSE06 supercell at one k-point, with the atoms held where r²SCAN left them after a search in PBEsol, and corrected for its size", "program": "VASP 6.6.1, with our DFT code for the band gap and the permittivities, and pydefect 0.10.1 for the correction", "known_error": "Seven anion vacancies' levels were 0.5 eV from measured ones on average."}, "notes": ["Only the nearest neighbours are listed, so longer bonds may be left out.", "The remaining notes are on the crystal's structure and ground state.", "The gap in r²SCAN is typically 20 to 30% too narrow, by our tests."], "caution": "Some of these results are doubtful; see the notes after them.", "values": {"host_band_gap_eV": 2.59, "stable_charges": null, "transition_levels": [{"charges": "+2/0", "above_valence_band_eV": null, "below_conduction_band_eV": null}]}, "structure": {"origin_choice": 2, "cell": {"a": 7.049, "c": 29.966}, "sites": [["Al", "8c", 0, 0, 0], ["Al", "8e", 0, 0.25, 0.2047], ["Al", "16h", 0, 0.0204, 0.6683], ["S", "16h", 0, 0.0072, 0.7496], ["S", "16h", 0, 0.013, 0.078], ["S", "16h", 0, 0.0192, 0.4131]], "relaxed_in": "r²SCAN", "starting_structure": "a calculated one from the Materials Project"}, "ground_state": {"method": "r²SCAN", "program": "our DFT code", "energy_above_hull_meV_per_atom": 0, "magnetic_order": "none"}, "notes_on_the_results": {"notes": ["Charges from +2 to 0 were calculated, in a supercell of 80 atoms whose images lie 10.0 Å apart. There, at one mean-value k-point, away from Γ, VASP relaxed ten defect structures with PBEsol, and then, with r²SCAN, the best at each charge that the defect held. A relaxation stops, often at its first step in the second functional, once it is predicted to gain under 4 meV more in the first or 8 meV in the second, and that gain is counted. One that runs out of steps may have up to 50 meV left. The size correction (after Kumagai and Oba) uses a static permittivity of 10.2 to 10.7 by axis. Of three sites it is on the one that is lowest at a charge of +2, by 0.08 and 1.18 eV in PBEsol. Its other charges were started only there, and on another site its levels may differ.", "VASP then ran HSE06 on two of the defect's structures and on the perfect cell, with the atoms held. Those are the states that were stable in r²SCAN or might become so, and the hybrid hasn't tested any other charge. The valence-band top is the perfect cell's highest level, moved by r²SCAN's step from its k-point to the true top, and the gap of 2.6 eV is HSE06's by our DFT code.", "As the Fermi level rises through the gap, the defect's charge seems to go from +2 to 0. (+2/0) isn't settled: at a charge of +1, the search for a trapped electron found only one that has at most a quarter of its orbital on any one atom, and whose depth this method can't give. Such a carrier can still be a small polaron that one atom shares with its neighbours. By r²SCAN or r²SCAN+rVV10, with the self-interaction taken out, most that we examined had over two thirds of their orbital on seven atoms. Whatever that state's energy, the charges +2 and 0 cross 1.86 eV above the valence-band top and 0.72 eV below the conduction-band bottom. The charge of 0 may not be stable at all, since the state at a charge of +1 may lie lower. No negative state was found to be stable in the gap.", "Counting from the valence-band top, the study from r²SCAN's energies, in the same gap, has (+2/0) unsettled at 1.90 eV. Not all of that study's levels are settled.", "At a charge of +2, one Al atom nearby moves 2.1 Å away from the site, and then has 6 S at 2.42 to 2.48 Å. At a charge of 0, its 4 nearest Al (at first 2.27 to 2.46 Å away) move by up to 0.1 Å outwards and 0.5 Å inwards.", "No run was made at a negative charge, since the search stops where PBEsol shows no level of the defect's own for more electrons, so such a state isn't ruled out.", "HSE06 often makes so wide a gap too narrow, by a few tenths of an eV or, in the widest, by over 2 eV, so levels may lie further from one edge or both than is given, and one just inside the true gap may be missed."]}, "run_times": {"this_property": ["Our DFT code, r²SCAN single point (40 atoms, 25 k-points): 17 s on 4 vCPUs (AMD EPYC).", "Our DFT code, HSE06 single point with band energies (40 atoms, 25 k-points, bands at 1 k-point): 2.5 min on 32 vCPUs (AMD EPYC).", "Our DFT code, r²SCAN single point with band energies (40 atoms, 25 k-points, bands at 4 k-points): 9 s on 16 vCPUs (AMD EPYC).", "Our DFT code, r²SCAN DFPT Γ-point phonons, permittivity and Born charges with their ground state (40 atoms, 25 k-points, further k-points of its own for the field's response): 2.0 min on 16 vCPUs (AMD EPYC).", "pydefect, finite-size charge corrections, 13 runs: 2 to 5 s each on 4 vCPUs, summing to 34 s.", "Its runs, timed or not, include those on the perfect crystal, and the semilocal search for the defect's structures."]}}